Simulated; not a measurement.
{"formula": "Ca2NiP", "space_group": "Amm2", "property": "Bader charges", "method": {"name": "r²SCAN, with Bader's analysis of the density", "program": "our DFT code", "known_error": "In our tests on over 100 crystals, our DFT code's and VASP's mean charges of an element differed by 0.01 e in the median, and by about 0.3 e at most, in perchlorates, where our DFT code's match a calculation with all the electrons."}, "notes": ["A Bader charge is not an oxidation state: in a salt it's usually smaller, and in an alloy it also counts how the atoms share the space.", "Our own script averages the atoms' charges, and gives any maximum of the density on a bond between two like atoms of a non-metal or metalloid to those atoms.", "Electrons between the atoms, as in an electride, count as an atom's unless the density has a maximum there."], "caution": "The crystal's structure or ground state is in some doubt; see the notes after the results.", "values": {"mean_charges_e": {"Ca": 1.31, "Ni": -1.03, "P": -1.6}, "mean_basin_volumes_Å3": {"Ca": 15.3, "Ni": 26.0, "P": 30.2}}, "structure": {"cell": {"a": 4.1, "b": 4.307, "c": 9.818}, "sites": [["Ca", "2a", 0, 0, 0], ["Ca", "2b", 0.5, 0, 0.2885], ["Ni", "2a", 0, 0, 0.6845], ["P", "2b", 0.5, 0, 0.5951]], "relaxed_in": "r²SCAN", "starting_structure": "a calculated one from the Alexandria database"}, "ground_state": {"method": "r²SCAN", "program": "our DFT code", "energy_above_hull_meV_per_atom": 125, "magnetic_order": "ferromagnetic", "kind_of_order_is_decided_in_this_method": false}, "notes_on_the_results": {"notes": ["The remaining notes are on the crystal's structure and ground state.", "The magnetic order is undecided, since no order with opposed spins was tried. DFT often gives a metal weak moments that the real one lacks, so this one's may not be real."]}, "run_times": {"this_property": ["Our DFT code, r²SCAN single point with Bader charges (4 atoms, 2,400 k-points, spin-polarised): 35 s on 16 vCPUs (AMD EPYC)."]}}